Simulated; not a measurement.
{"step": "Mo(EtCp)* → Mo(cyclo[C(CHCH3)CHCHCHCH])* + H*", "abbreviations": {"EtCp": "ethylcyclopentadienyl, C7H9"}, "face": "Mo(110)", "about": "Part of a network of reactions for the thermal atomic layer deposition of Mo on itself. The slab was cut from the crystal at rev-vdW-DF2's lattice (a = 3.149 Å), and is 6.7 Å thick, with its lowest 50% of atoms held. In rev-vdW-DF2's tests of this slab with Cl, CO and an adatom, a finer k-mesh than the energies' moved an energy of adsorption by up to 0.03 eV (1.5%), a wider cell (where the site was the same) by 0.02 eV (0.8%), and more held layers by 0.02 eV (0.9%), where the percentages are of those energies' mean size. ", "method": "Plane-wave PAW DFT in our DFT code. rev-vdW-DF2 made the structures and vibrations, from starts that learned potentials proposed, and r²SCAN+rVV10, optB88-vdW and RPBE are single points on those structures. optB88-vdW is close kin to rev-vdW-DF2, so their agreement shows little, and RPBE has no dispersion, so it binds large fragments too weakly. A star marks what is adsorbed. Each fragment is alone in its cell on a clean face, where a film that grows is crowded and rough. Energies are electronic, with no zero-point energy unless they say so. The slab is Mo64, with its lowest 32 atoms held, in a cell of 1.12 nm² by 25 Å, with a dipole correction. Its k-mesh is 2×2 shifted for structures and 3×3 for energies, which are extrapolated from a Gaussian smearing of 0.2 eV. Each energy had a search for lower electronic states. rev-vdW-DF2's also tested for a magnet, and the other methods have spin only where it found one. Wavenumbers are with the slab held still, so by the reduced mass the stretch of a bond to one of its atoms is too low, by up to about half where that atom is much the lighter. Reactants and products are each at their lowest found, and apart, from runs that aren't among those timed here. Atoms count as bonded within 1.22 times the sum of their covalent radii plus 0.1 Å, and hollows of different stacking aren't told apart.", "search": "The learned potential PET-MAD began 18 scans and 40 guesses with the bonds half made, and refined the lowest, which it also tried at 24 other places. Another learned potential climbed from 32 copies of the lowest tops. DFT tried 2 of the lowest paths, and a lower one may exist. Moves between sites and conformers are taken to be faster than the step. One calculator jumped between all these structures, which is the likely cause of any warning on its trajectory's energy.", "known_errors": ["Against 15 barriers of small molecules on Ru, Rh, Ir and NiAl, derived from measurements (three are those of functionals that match molecular beams, one of them RPBE), the mean absolute error was 0.41 eV (46% of the mean size) in rev-vdW-DF2, 0.50 (55%) in r²SCAN+rVV10, 0.35 (39%) in optB88-vdW and 0.16 (18%) in RPBE. On average rev-vdW-DF2 put the 7 from the gas 0.56 eV (77%) too low, the 5 splittings on the surface 0.29 eV (31%) too low and the 3 recombinations 0.28 eV (22%) too high. In rev-vdW-DF2, 29 differences between them of over 0.2 eV (0.87 on average) were 58% off, and 86% had the right sign. So rev-vdW-DF2 missed our pass mark (0.2 eV and 25%, with differences under 50% off and 85% right in sign). RPBE met it. Trends between faces are barely tested. No measured case had a halogen, a precursor or a large ligand, or was on Mo or a silicide.", "In all 26 whole reactions that were checked against tabulated enthalpies (of metal halides, carbonyls and RuO₄), all four methods put the way from the gaseous precursor to the film too far uphill, by a mean 1.6 to 1.9 eV a molecule (47% to 57% of the mean size). Their spread doesn't show this error, and how it's shared among the steps is unknown.", "A random 162 steps were searched again on PET-MAD alone, about three times as hard and from another seed. In rev-vdW-DF2 its top was over 0.1 eV lower (about 14% of a typical barrier) in 24, and that much higher in 11. Only 10 of the lower ones were converged saddles that lead to the products, and those were at most 0.5 eV lower.", "As a test of the program alone, VASP made r²SCAN+rVV10 single points on the same structures for 1099 steps of smaller fragments without spin. Its barriers differed from our DFT code's by a mean 0.004 eV (0.6% of their mean size), and by at most 0.03."], "outcome": "The top is a saddle that was converged on DFT's forces, with a negative curvature along its mode. DFT relaxations from its two sides gave the structures before and after it. Those could stop at 0.05 eV/Å, so either may be a shelf and no true minimum.", "top_above_the_reactants_eV": {"rev-vdW-DF2": 0.27, "r²SCAN+rVV10": 0.28, "optB88-vdW": 0.33, "RPBE": 0.36, "range": "0.09 eV, 29% of their mean size (0.06 eV without RPBE)"}, "reaction_energy_eV": {"rev-vdW-DF2": -0.63, "r²SCAN+rVV10": -0.76, "optB88-vdW": -0.54, "RPBE": -0.39, "range": "0.37 eV, 64% of their mean size (0.22 eV without RPBE)", "signs": "agree"}, "rates": {"about": "By transition-state theory, at kT/h over the highest in free energy of the top and the two sides, with no tunnelling, diffusion or count of equivalent paths. Where two fragments meet, a constant is per site, and is to be multiplied by both coverages. The adsorbate's atoms vibrate harmonically on a rigid slab, with imaginary modes and those under 50 cm⁻¹ raised to that, which understates the entropy of what is loosely bound.", "°C": [200, 300, 400], "forward": {"rev-vdW-DF2_zero_point_change_to_the_top_eV": -0.13, "rev-vdW-DF2_prefactor_over_the_top_at_300_°C_per_s": "3.3e+12", "log10_rate_constant_per_s": {"rev-vdW-DF2": [11.0, 11.3, 11.5], "r²SCAN+rVV10": [10.9, 11.2, 11.5], "optB88-vdW": [10.3, 10.7, 11.1], "RPBE": [10.0, 10.5, 10.8], "range": [1.0, 0.8, 0.7], "range_without_RPBE": [0.7, 0.6, 0.4]}}, "backward": {"rev-vdW-DF2_zero_point_change_to_the_top_eV": 0.01, "rev-vdW-DF2_prefactor_over_the_top_at_300_°C_per_s": "1.7e+13", "log10_rate_constant_per_s": {"rev-vdW-DF2": [3.4, 5.2, 6.4], "r²SCAN+rVV10": [2.0, 4.0, 5.4], "optB88-vdW": [3.8, 5.5, 6.7], "RPBE": [5.0, 6.5, 7.5], "range": [3.0, 2.5, 2.1], "range_without_RPBE": [1.8, 1.5, 1.3]}}}, "in_rev-vdW-DF2": {"apart": {"Mo(EtCp)*": "Mo to 4 Mo; H to 1 Mo; C to 1 Mo (×3); C to 3 Mo; C to 2 Mo", "Mo(cyclo[C(CHCH3)CHCHCHCH])*": "Mo to 4 Mo; C to 2 Mo (×2); C to 1 Mo (×3); C to 3 Mo", "H*": "H to 3 Mo"}, "along_the_path": {"before": {"eV_against_the_top_on_the_structures_mesh": -0.25, "parting_C6–H7_Å": 1.15, "bonded": "Mo to 4 Mo; H to 1 Mo; C to 1 Mo (×3); C to 3 Mo; C to 2 Mo"}, "top": {"eV_against_the_top_on_the_structures_mesh": 0.0, "parting_C6–H7_Å": 1.48, "bonded": "Mo to 4 Mo; C to 1 Mo (×3); H to 1 Mo; C to 2 Mo (×2); C to 3 Mo"}, "after": {"eV_against_the_top_on_the_structures_mesh": -0.84, "parting_C6–H7_Å": 2.6, "bonded": "Mo to 4 Mo; C to 1 Mo (×4); H to 3 Mo; C to 2 Mo (×2)"}}, "at_the_top": {"bonds_to_the_slab_Å": {"Mo1–Mo(s)": [2.4, 2.4, 2.72, 2.96], "C6–Mo(s)": [2.44], "H7–Mo(s)": [1.81], "C9–Mo(s)": [2.56, 2.63], "C10–Mo(s)": [2.17], "C12–Mo(s)": [2.41, 2.63, 2.65], "C14–Mo(s)": [2.37, 2.39], "C16–Mo(s)": [2.19]}, "own_bonds_Å": {"C2–C6": 1.52, "C6–C9": 1.47, "C9–C10": 1.47, "C10–C12": 1.48, "C12–C14": 1.51, "Mo1–C16": 2.47, "C9–C16": 1.49, "C14–C16": 1.5}, "bader_charge_e": -1.32, "bader_charges_e": {"Mo1": 0.04, "C2": 0.03, "C6": -0.11, "C9": -0.16, "C10": -0.2, "C12": -0.31, "C14": -0.3, "C16": -0.28}, "work_function_eV": {"clean": 4.84, "with_it": 3.79}, "d_band_centre_of_the_bonded_atoms_when_clean_eV": -0.21, "largest_move_of_a_slab_atom_Å": 0.16, "wavenumbers_cm-1": "1021i 78 100 116 129 156 181 226 236 255 259 298 395 419 468 534 553 591 615 676 686 758 807 848 862 913 941 967 988 1014 1031 1088 1109 1163 1174 1192 1232 1294 1328 1353 1413 1424 1728 2620 2876 2932 2937 2950 2998 3007 3076", "structure_Å": "Mo1 0.00 0.00 1.85; C2 -0.10 5.11 3.24; H3 -0.68 5.85 2.66; H4 0.92 5.49 3.34; H5 -0.56 5.04 4.24; C6 -0.11 3.75 2.56; H7 1.06 3.87 1.65; H8 0.48 3.00 3.12; C9 -1.42 3.19 2.20; C10 -2.69 3.92 2.22; H11 -2.84 4.85 2.76; C12 -3.78 2.96 1.97; H13 -4.75 3.16 2.45; C14 -3.19 1.56 2.04; H15 -3.69 0.78 2.63; C16 -1.71 1.73 2.27; H17 -1.29 1.20 3.17; Mo(s) -1.77 1.17 0.15; Mo(s) -0.82 -1.37 0.06; Mo(s) 1.03 1.18 0.04; Mo(s) 1.93 -1.37 0.06; Mo(s) 0.09 3.78 0.12; Mo(s) -2.65 3.87 0.06; Mo(s) -4.42 1.24 0.05; Mo(s) -5.37 3.80 0.05"}}, "doubts": ["Some of these results are doubtful; see the notes after them."], "notes_on_the_results": {"doubts": ["Mo(EtCp)* has a ring that lies on the slab, and holds its Mo by only one carbon, so it's well on the way to splitting.", "Mo(cyclo[C(CHCH3)CHCHCHCH])* has a ring that lies on the slab, and holds its Mo by only one carbon, so it's well on the way to splitting."]}, "run_times": ["a search for a fragment's poses with the learned potential PET-MAD (81 atoms): 628 s on 16 vCPUs (Intel Xeon).", "a search for a step's saddles with the learned potential PET-MAD (81 atoms): 695 s on 16 vCPUs (Intel Xeon).", "rev-vdW-DF2 search for a saddle and its ends in our DFT code, with the learned potential PET-MAD choosing the steps (81 atoms): 767 s on 16 vCPUs (AMD EPYC).", "rev-vdW-DF2 relaxation of a slab in our DFT code (64 atoms): 29 s on 16 vCPUs (AMD EPYC).", "rev-vdW-DF2 single point on a slab in our DFT code, with a search for lower electronic states, 3 runs (64 to 81 atoms): 20 to 608 s each on 16 vCPUs (AMD EPYC, Intel Xeon).", "r²SCAN+rVV10 single point on a slab in our DFT code, with a search for lower electronic states, 2 runs (64 to 81 atoms): 146 to 166 s each on 16 vCPUs (AMD EPYC).", "optB88-vdW single point on a slab in our DFT code, with a search for lower electronic states, 2 runs (64 to 81 atoms): 41 to 126 s each on 16 vCPUs (AMD EPYC, Intel Xeon).", "RPBE single point on a slab in our DFT code, with a search for lower electronic states, 2 runs (64 to 81 atoms): 45 to 52 s each on 16 vCPUs (AMD EPYC).", "searches for saddles and their ends with a learned potential, and not DFT (81 atoms): 28 s on one shared H100.", "rev-vdW-DF2 force constants of an adsorbate by finite differences in our DFT code, 3 runs (81 atoms): 611 to 695 s each on 16 vCPUs (AMD EPYC)."]}